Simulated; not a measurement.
{"formula": "Na3B7O12", "space_group": "P-1", "property": "dielectric response", "method": {"name": "r²SCAN perturbation theory, at 0 K", "program": "dft", "known_error": "In our tests against measurements, in r²SCAN, electronic permittivities of main-group and closed-shell compounds were typically 4% too high (65 crystals), and static ones under 20 were 4% off (85, mostly measured at room temperature)."}, "notes": ["The indices and the reflectance, at normal incidence, hold well below the gap and above the vibrations, and the polarisability is by Clausius and Mossotti's relation. A single permittivity is a mean over directions, and the single index and the reflectance follow from the mean electronic permittivity. The principal indices are listed lowest first, and the birefringence is their spread.", "Tensors have x along a and y in the plane of a and b, and a Born tensor is that of the atom at its site's listed position, with a row for each direction of the field. An element's sites are numbered in the structure's order.", "The listed frequencies are harmonic, at Γ and transverse, with each degenerate set given once. Stability away from Γ wasn't calculated.", "The remaining notes are on the crystal's structure and ground state.", "The gap in r²SCAN is typically 20 to 30% too narrow, by our tests."], "values": {"static_permittivity": 5.04, "electronic_permittivity": 2.32, "ionic_permittivity": 2.72, "refractive_index": 1.52, "principal_refractive_indices": [1.502, 1.532, 1.539], "birefringence": 0.037, "reflectance_below_the_gap": 0.043, "electronic_polarisability_Å3_per_formula_unit": 17.0, "static_permittivity_tensor": [[5.13, 0.09, -0.62], [0.09, 4.81, 0.31], [-0.62, 0.31, 5.18]], "electronic_permittivity_tensor": [[2.36, 0.01, 0.01], [0.01, 2.33, -0.03], [0.01, -0.03, 2.27]], "born_charges_e": [{"site": "Na1", "mean": 1.11, "tensor": [[1.2, -0.08, -0.01], [-0.08, 1.15, 0], [0.04, -0.03, 0.98]]}, {"site": "Na2", "mean": 1.1, "tensor": [[1.13, -0.11, 0.08], [-0.11, 1.05, 0], [0.06, -0.03, 1.12]]}, {"site": "Na3", "mean": 1.07, "tensor": [[1.13, -0.08, -0.05], [-0.02, 1.13, -0.05], [-0.05, -0.04, 0.96]]}, {"site": "B1", "mean": 2.45, "tensor": [[2.12, 0.38, -0.08], [0.18, 2.63, -0.26], [0.04, -0.02, 2.6]]}, {"site": "B2", "mean": 2.09, "tensor": [[2.88, -0.44, 0], [-0.25, 2.57, -0.46], [0.01, -0.27, 0.83]]}, {"site": "B3", "mean": 1.97, "tensor": [[2.8, 0.22, 0.19], [0.51, 2.35, -0.38], [0.1, -0.3, 0.76]]}, {"site": "B4", "mean": 2.08, "tensor": [[2.35, 0.56, -0.06], [0.84, 1.3, -0.48], [-0.05, -0.73, 2.57]]}, {"site": "B5", "mean": 1.99, "tensor": [[1.4, -0.65, 0.32], [-0.69, 1.69, 0.36], [0.41, 0.15, 2.88]]}, {"site": "B6", "mean": 2.36, "tensor": [[2.18, 0.25, -0.06], [0.14, 2.21, 0.25], [-0.31, 0.14, 2.67]]}, {"site": "B7", "mean": 2.52, "tensor": [[2.8, 0.09, 0], [-0.41, 2.63, 0.03], [0.07, 0.14, 2.12]]}, {"site": "O1", "mean": -1.43, "tensor": [[-2.44, 0.15, -0.08], [0.11, -1.25, 0.21], [-0.06, 0.14, -0.62]]}, {"site": "O2", "mean": -1.63, "tensor": [[-1.69, -0.48, 0.42], [-0.61, -1.41, 0.67], [0.48, 0.63, -1.78]]}, {"site": "O3", "mean": -1.54, "tensor": [[-1.78, -0.56, 0.03], [-0.51, -1.97, 0.31], [-0.05, 0.17, -0.87]]}, {"site": "O4", "mean": -1.61, "tensor": [[-1.01, 0.04, -0.41], [0.07, -1.28, -0.25], [-0.42, -0.17, -2.55]]}, {"site": "O5", "mean": -1.49, "tensor": [[-1.32, 0.22, 0.04], [0.21, -2.26, 0.35], [0, 0.22, -0.9]]}, {"site": "O6", "mean": -1.61, "tensor": [[-1.46, -0.26, 0.42], [-0.22, -1.1, 0.36], [0.4, 0.6, -2.27]]}, {"site": "O7", "mean": -1.64, "tensor": [[-2.5, 0.78, -0.05], [0.78, -1.6, 0.09], [-0.05, 0.04, -0.83]]}, {"site": "O8", "mean": -1.54, "tensor": [[-1.03, 0.16, -0.09], [0.21, -1.26, -0.4], [-0.07, -0.33, -2.33]]}, {"site": "O9", "mean": -1.59, "tensor": [[-2.22, -0.67, 0.05], [-0.73, -1.75, 0.13], [0.04, 0.08, -0.79]]}, {"site": "O10", "mean": -1.48, "tensor": [[-1.39, 0.49, -0.31], [0.58, -1.41, 0.28], [-0.38, 0.27, -1.64]]}, {"site": "O11", "mean": -1.62, "tensor": [[-1.45, 0.38, 0.07], [0.48, -1.91, -0.53], [0.17, -0.51, -1.5]]}, {"site": "O12", "mean": -1.55, "tensor": [[-1.71, -0.4, -0.42], [-0.46, -1.51, -0.24], [-0.38, -0.15, -1.43]]}], "infrared_active_frequencies_cm-1": [96, 102, 116, 121, 137, 149, 162, 171, 184, 211, 213, 224, 230, 249, 267, 285, 299, 299, 321, 353, 354, 362, 408, 438, 476, 487, 502, 515, 532, 586, 605, 629, 654, 659, 678, 690, 708, 714, 723, 746, 771, 793, 826, 868, 881, 901, 927, 950, 979, 1022, 1055, 1081, 1106, 1120, 1136, 1275, 1296, 1307, 1348, 1388, 1402, 1432, 1496], "permittivity_that_each_adds": [0.06, 0.37, 0.2, 0.09, 0.06, 0.09, 0.01, 0.12, 0.04, 0.09, 0.03, 0.05, 0.14, 0.03, 0.01, 0.1, 0.01, 0.01, 0.01, 0.0, 0.0, 0.0, 0.0, 0.0, 0.01, 0.01, 0.0, 0.01, 0.0, 0.0, 0.01, 0.01, 0.01, 0.02, 0.0, 0.01, 0.02, 0.0, 0.0, 0.01, 0.02, 0.04, 0.07, 0.03, 0.13, 0.21, 0.04, 0.01, 0.06, 0.06, 0.02, 0.02, 0.01, 0.01, 0.03, 0.05, 0.05, 0.06, 0.01, 0.02, 0.06, 0.01, 0.01], "other_optical_frequencies_cm-1": [78, 89, 96, 111, 119, 126, 140, 149, 156, 160, 179, 186, 200, 213, 227, 234, 245, 256, 263, 290, 313, 326, 336, 360, 373, 411, 427, 468, 485, 490, 508, 518, 589, 595, 624, 643, 664, 678, 697, 703, 724, 743, 750, 761, 792, 845, 846, 869, 893, 922, 945, 991, 1014, 1054, 1104, 1107, 1121, 1164, 1267, 1295, 1310, 1326, 1374, 1387, 1416, 1496], "highest_polar_longitudinal_frequency_cm-1": 1526}, "structure": {"cell": {"a": 6.649, "b": 8.226, "c": 8.867, "alpha": 95.55, "beta": 100.54, "gamma": 99.5}, "sites": [["Na", "2i", 0.0514, 0.0811, 0.2882], ["Na", "2i", 0.2659, 0.2293, 0.9786], ["Na", "2i", 0.4322, 0.268, 0.6638], ["B", "2i", 0.0989, 0.731, 0.2463], ["B", "2i", 0.1586, 0.4504, 0.2936], ["B", "2i", 0.1881, 0.4947, 0.725], ["B", "2i", 0.2729, 0.8708, 0.0487], ["B", "2i", 0.2886, 0.8468, 0.527], ["B", "2i", 0.4021, 0.9538, 0.8086], ["B", "2i", 0.4888, 0.3052, 0.3061], ["O", "2i", 0.045, 0.5946, 0.6839], ["O", "2i", 0.0994, 0.8154, 0.1067], ["O", "2i", 0.1242, 0.3375, 0.7595], ["O", "2i", 0.1735, 0.8572, 0.3846], ["O", "2i", 0.219, 0.5979, 0.2433], ["O", "2i", 0.2396, 0.9221, 0.9052], ["O", "2i", 0.2756, 0.3315, 0.3165], ["O", "2i", 0.2837, 0.9614, 0.65], ["O", "2i", 0.3946, 0.5411, 0.7325], ["O", "2i", 0.4122, 0.7305, 0.5431], ["O", "2i", 0.4638, 0.1655, 0.1883], ["O", "2i", 0.4706, 0.8771, 0.1342]], "relaxed_in": "r²SCAN", "starting_structure": "a measured one from the Crystallography Open Database"}, "ground_state": {"method": "r²SCAN", "program": "dft", "energy_above_hull_meV_per_atom": 0, "magnetic_order": "none"}, "notes_on_the_results": {"notes": ["Of the 2.72 that the ions add to the mean permittivity, 0.37 comes from the vibration at 102 cm⁻¹ (kinetic energy 62% O and 33% Na). The polar vibrations' mean frequency, weighted by what each adds and taken over inverse squares, is 183 cm⁻¹. That leaves out those under 102 cm⁻¹, which together add only 0.06.", "The lowest optical vibration's kinetic energy is 76% O, 13% B and 11% Na, and the highest one's 69% B and 31% O.", "The structure's symmetry forbids piezoelectricity."]}, "run_times": {"this_property": ["r²SCAN DFPT Γ-point phonons, permittivity and Born charges with their ground state (44 atoms, 24 k-points, further k-points of its own for the field's response): 2.3 min on 16 vCPUs (Intel Xeon)."]}}